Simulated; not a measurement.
{"formula": "Y2Rh4AlGe3", "space_group": "P-4m2", "property": "Bader charges", "method": {"name": "r²SCAN, with Bader's analysis of the density", "program": "our DFT code", "known_error": "In our tests on over 100 crystals, our DFT code's and VASP's mean charges of an element differed by 0.01 e in the median, and by about 0.3 e at most, in perchlorates, where our DFT code's match a calculation with all the electrons."}, "notes": ["Sites are numbered by element in the order of the structure's list, and are given only where an element's atoms differ by 0.05 e or more.", "A Bader charge is not an oxidation state: in a salt it's usually smaller, and in an alloy it also counts how the atoms share the space.", "Our own script averages the atoms' charges, and gives any maximum of the density on a bond between two like atoms of a non-metal or metalloid to those atoms.", "Electrons between the atoms, as in an electride, count as an atom's unless the density has a maximum there."], "values": {"mean_charges_e": {"Y": 1.8, "Rh": -1.29, "Al": 1.74, "Ge": -0.07}, "charges_of_unlike_sites_e": {"Rh1": -0.69, "Rh2": -0.7, "Rh3": -1.88, "Ge1": -0.12, "Ge2": -0.04}, "mean_basin_volumes_Å3": {"Y": 15.3, "Rh": 21.8, "Al": 7.5, "Ge": 16.4}}, "structure": {"cell": {"a": 4.128, "c": 10.256}, "sites": [["Y", "2g", 0, 0.5, 0.25], ["Rh", "1a", 0, 0, 0], ["Rh", "1b", 0.5, 0.5, 0], ["Rh", "2g", 0, 0.5, 0.6343], ["Al", "1c", 0.5, 0.5, 0.5], ["Ge", "1d", 0, 0, 0.5], ["Ge", "2g", 0, 0.5, 0.8696]], "relaxed_in": "r²SCAN", "starting_structure": "a calculated one from the Alexandria database"}, "ground_state": {"method": "r²SCAN", "program": "our DFT code", "energy_above_hull_meV_per_atom": 70, "magnetic_order": "none"}, "run_times": {"this_property": ["Our DFT code, r²SCAN single point with Bader charges (10 atoms, 486 k-points): 54 s on 4 vCPUs (AMD EPYC)."]}}